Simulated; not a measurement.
{"series": "Ions by the loss of I from MI2(OH), in the gas", "what_changes": "the central atom, M", "about": "These values are gathered from the members' own records, and the series may have further members that aren't given here. A pair of members is compared in the methods that have both. The methods disagree on it if two put it in opposite orders, each by more than any stated margin, and it's otherwise too close to tell if one is within that margin. Signs are counted likewise. A percentage is null where the mean size is within the margin. Agreement between methods doesn't show that they're right.", "quantities": [{"quantity": "the threshold at 0 K of dissociative attachment, with the electron on what is lost, in eV", "methods_and_checks": ["A threshold is the least energy that an electron has to bring for the parts at rest, with no barrier or resonance calculated, and a negative one means that the step gives out energy. Single points in PySCF, in a triple-zeta basis with diffuse functions (quadruple zeta for CCSD(T)), on ωB97X-D3(BJ) structures, with a shared spin–orbit shift and, unless the value is vertical, zero-point energy. A member may never have been made. Each ion has the lowest form that any start reached. Other isomers weren't searched for, and may lie lower. Thresholds of attachment aren't checked against measurements."], "members": [{"member": "e⁻ + ScI2(OH) → ScI(OH) + I⁻", "ωB97M-V": 0.69, "PBE0-D3(BJ)": 0.79, "r²SCAN-D4": 0.82, "B2GP-PLYP-D3(BJ)": 0.95, "CCSD(T)": 0.87}, {"member": "e⁻ + YI2(OH) → YI(OH) + I⁻", "ωB97M-V": 0.96, "PBE0-D3(BJ)": 0.91, "r²SCAN-D4": 0.92, "B2GP-PLYP-D3(BJ)": 1.0, "CCSD(T)": 0.94}, {"member": "e⁻ + LaI2(OH) → LaI(OH) + I⁻", "ωB97M-V": 1.02, "PBE0-D3(BJ)": 0.93, "r²SCAN-D4": 0.89, "B2GP-PLYP-D3(BJ)": 1.04, "CCSD(T)": 0.95}], "agreement": {"margin": 0.05, "all methods": {"on_each_member's_sign": {"agree": 3, "disagree": 0}, "on_each_pair's_order": {"agree": 1, "disagree": 0, "too_close_to_tell": 2}}, "PBE0-D3(BJ) against ωB97M-V": {"on_each_member's_sign": {"agree": 3, "disagree": 0}, "on_each_pair's_order": {"agree": 2, "disagree": 0, "too_close_to_tell": 1}, "mean_difference": -0.0133, "mean_absolute_difference_as_percent_of_the_mean_size": 9.0, "mean_absolute_difference_in_changes_between_members_as_percent_of_their_mean_size": 57.6}, "r²SCAN-D4 against ωB97M-V": {"on_each_member's_sign": {"agree": 3, "disagree": 0}, "on_each_pair's_order": {"agree": 2, "disagree": 0, "too_close_to_tell": 1}, "mean_difference": -0.0133, "mean_absolute_difference_as_percent_of_the_mean_size": 11.2, "mean_absolute_difference_in_changes_between_members_as_percent_of_their_mean_size": 78.8}, "B2GP-PLYP-D3(BJ) against ωB97M-V": {"on_each_member's_sign": {"agree": 3, "disagree": 0}, "on_each_pair's_order": {"agree": 1, "disagree": 0, "too_close_to_tell": 2}, "mean_difference": 0.107, "mean_absolute_difference_as_percent_of_the_mean_size": 12.0, "mean_absolute_difference_in_changes_between_members_as_percent_of_their_mean_size": 72.7}, "CCSD(T) against ωB97M-V": {"on_each_member's_sign": {"agree": 3, "disagree": 0}, "on_each_pair's_order": {"agree": 2, "disagree": 0, "too_close_to_tell": 1}, "mean_difference": 0.03, "mean_absolute_difference_as_percent_of_the_mean_size": 10.1, "mean_absolute_difference_in_changes_between_members_as_percent_of_their_mean_size": 75.8}}}, {"quantity": "the threshold at 0 K of dissociative ionisation, in eV", "methods_and_checks": ["A threshold is the least energy that an electron has to bring for the parts at rest, with no barrier or resonance calculated, and a negative one means that the step gives out energy. Single points in PySCF, in a triple-zeta basis with diffuse functions (quadruple zeta for CCSD(T)), on ωB97X-D3(BJ) structures, with a shared spin–orbit shift and, unless the value is vertical, zero-point energy. A member may never have been made. Each ion has the lowest form that any start reached. Other isomers weren't searched for, and may lie lower. The check that follows covers only the members that are marked as within it. On 16 measured thresholds of dissociative ionisation (of halomethanes, three hydrides and three carbonyls), ωB97M-V is off by a mean of 0.25 eV (2.1%), which passes the limit of 3% that was set beforehand, as do its trends."], "members": [{"member": "e⁻ + ScI2(OH) → ScI(OH)⁺ + I + 2 e⁻", "ωB97M-V": 10.17, "PBE0-D3(BJ)": 10.23, "r²SCAN-D4": 10.2, "B2GP-PLYP-D3(BJ)": 10.36, "CCSD(T)": 10.32}, {"member": "e⁻ + YI2(OH) → YI(OH)⁺ + I + 2 e⁻", "ωB97M-V": 9.93, "PBE0-D3(BJ)": 9.94, "r²SCAN-D4": 9.94, "B2GP-PLYP-D3(BJ)": 10.0, "CCSD(T)": 10.0}, {"member": "e⁻ + LaI2(OH) → LaI(OH)⁺ + I + 2 e⁻", "ωB97M-V": 9.35, "PBE0-D3(BJ)": 9.37, "r²SCAN-D4": 9.35, "B2GP-PLYP-D3(BJ)": 9.43, "CCSD(T)": 9.36}], "agreement": {"margin": 0.05, "all methods": {"on_each_member's_sign": {"agree": 3, "disagree": 0}, "on_each_pair's_order": {"agree": 3, "disagree": 0}}, "PBE0-D3(BJ) against ωB97M-V": {"on_each_member's_sign": {"agree": 3, "disagree": 0}, "on_each_pair's_order": {"agree": 3, "disagree": 0}, "mean_difference": 0.03, "mean_absolute_difference_as_percent_of_the_mean_size": 0.3, "mean_absolute_difference_in_changes_between_members_as_percent_of_their_mean_size": 6.1}, "r²SCAN-D4 against ωB97M-V": {"on_each_member's_sign": {"agree": 3, "disagree": 0}, "on_each_pair's_order": {"agree": 3, "disagree": 0}, "mean_difference": 0.0133, "mean_absolute_difference_as_percent_of_the_mean_size": 0.1, "mean_absolute_difference_in_changes_between_members_as_percent_of_their_mean_size": 3.7}, "B2GP-PLYP-D3(BJ) against ωB97M-V": {"on_each_member's_sign": {"agree": 3, "disagree": 0}, "on_each_pair's_order": {"agree": 3, "disagree": 0}, "mean_difference": 0.113, "mean_absolute_difference_as_percent_of_the_mean_size": 1.2, "mean_absolute_difference_in_changes_between_members_as_percent_of_their_mean_size": 14.6}, "CCSD(T) against ωB97M-V": {"on_each_member's_sign": {"agree": 3, "disagree": 0}, "on_each_pair's_order": {"agree": 3, "disagree": 0}, "mean_difference": 0.0767, "mean_absolute_difference_as_percent_of_the_mean_size": 0.8, "mean_absolute_difference_in_changes_between_members_as_percent_of_their_mean_size": 17.1}}}, {"quantity": "the threshold at 0 K of dissociative attachment, with the electron on what remains, in eV", "methods_and_checks": ["A threshold is the least energy that an electron has to bring for the parts at rest, with no barrier or resonance calculated, and a negative one means that the step gives out energy. Single points in PySCF, in a triple-zeta basis with diffuse functions (quadruple zeta for CCSD(T)), on ωB97X-D3(BJ) structures, with a shared spin–orbit shift and, unless the value is vertical, zero-point energy. A member may never have been made. Each ion has the lowest form that any start reached. Other isomers weren't searched for, and may lie lower. Thresholds of attachment aren't checked against measurements."], "members": [{"member": "e⁻ + ScI2(OH) → ScI(OH)⁻ + I", "ωB97M-V": 2.47, "PBE0-D3(BJ)": 2.8, "r²SCAN-D4": 2.83, "B2GP-PLYP-D3(BJ)": 2.75, "CCSD(T)": 2.56}, {"member": "e⁻ + YI2(OH) → YI(OH)⁻ + I", "ωB97M-V": 2.67, "PBE0-D3(BJ)": 2.81, "r²SCAN-D4": 2.98, "B2GP-PLYP-D3(BJ)": 2.74, "CCSD(T)": 2.52}, {"member": "e⁻ + LaI2(OH) → LaI(OH)⁻ + I", "ωB97M-V": 2.92, "PBE0-D3(BJ)": 3.01, "r²SCAN-D4": 3.15, "B2GP-PLYP-D3(BJ)": 2.96, "CCSD(T)": 2.68}], "agreement": {"margin": 0.05, "all methods": {"on_each_member's_sign": {"agree": 3, "disagree": 0}, "on_each_pair's_order": {"agree": 2, "disagree": 0, "too_close_to_tell": 1}}, "PBE0-D3(BJ) against ωB97M-V": {"on_each_member's_sign": {"agree": 3, "disagree": 0}, "on_each_pair's_order": {"agree": 2, "disagree": 0, "too_close_to_tell": 1}, "mean_difference": 0.187, "mean_absolute_difference_as_percent_of_the_mean_size": 6.9, "mean_absolute_difference_in_changes_between_members_as_percent_of_their_mean_size": 53.3}, "r²SCAN-D4 against ωB97M-V": {"on_each_member's_sign": {"agree": 3, "disagree": 0}, "on_each_pair's_order": {"agree": 3, "disagree": 0}, "mean_difference": 0.3, "mean_absolute_difference_as_percent_of_the_mean_size": 11.2, "mean_absolute_difference_in_changes_between_members_as_percent_of_their_mean_size": 28.9}, "B2GP-PLYP-D3(BJ) against ωB97M-V": {"on_each_member's_sign": {"agree": 3, "disagree": 0}, "on_each_pair's_order": {"agree": 2, "disagree": 0, "too_close_to_tell": 1}, "mean_difference": 0.13, "mean_absolute_difference_as_percent_of_the_mean_size": 4.8, "mean_absolute_difference_in_changes_between_members_as_percent_of_their_mean_size": 53.3}, "CCSD(T) against ωB97M-V": {"on_each_member's_sign": {"agree": 3, "disagree": 0}, "on_each_pair's_order": {"agree": 2, "disagree": 0, "too_close_to_tell": 1}, "mean_difference": -0.1, "mean_absolute_difference_as_percent_of_the_mean_size": 6.0, "mean_absolute_difference_in_changes_between_members_as_percent_of_their_mean_size": 73.3}}}]}